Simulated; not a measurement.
{"material": "A free film of polar orthorhombic (Pca2₁) ZrO2 with (100) faces, 6 layers of cations thick, at its crystal's own lattice, with 1 × (O replaced by NH) on each face of the cell", "series": ["A free film of polar orthorhombic (Pca2₁) ZrO2 with (100) faces, 6 layers of cations thick, at its crystal's own lattice, with both faces ended alike. What changes is the ending.", "A free film of a compound in the phase polar orthorhombic (Pca2₁) with (100) faces, 6 layers of cations thick, at its crystal's own lattice, with 1 × (O replaced by NH) on each face of the cell. What changes is the compound.", "A free film of ZrO2 with faces that come from the fluorite cube's {100}, 6 layers of cations thick, at its crystal's own lattice, with 1 × (O replaced by NH) on each face of the cell. What changes is the phase and its face.", "A free film of polar orthorhombic (Pca2₁) ZrO2 with (100) faces, 6 layers of cations thick, at its crystal's own lattice, with n × (O replaced by NH) on each face of the cell. What changes is the number n."], "method": "Plane-wave PAW DFT in VASP 6.6.1, with static nuclei and a 600 eV cutoff, on a neutral periodic film of Zr12O22N2H2 with 14 Å of vacuum and a dipole correction. It was cut from the crystal's r²SCAN+rVV10 structure (indexed on a cell of 5.273, 5.062 and 5.085 Å at 90.0°, 90.0° and 90.0°), with a face of 5.062 × 5.085 Å at 90.0°. Energies are on a 2×2 k-mesh that is shifted off Γ. Levels are on a 2×2 one with Γ, which can miss a band's edge, and so are HSE06's energies, as differences from r²SCAN+rVV10's. One-shot HSE06 is HSE06's energy and levels on r²SCAN+rVV10's orbitals, without self-consistency. There is no vibrational energy, substrate or electrode. The learned potential PET-MAD, with an electrostatic term of ours, relaxed 429 arrangements of a face on 1 cut of the crystal, with the inside held, and then 30 whole films. With its steps, r²SCAN+rVV10 relaxed 2 structures, and this is the lowest that keeps the phase. The others ended +0.06 eV from it. No larger cell was searched, and no other phase unless the film fell into it. Every atom was free, with no symmetry. The other functionals' values are single points on that structure and on its crystal's. By our own marks, a film keeps its phase if at most a twentieth of its middle layers' bonds break, as few are new, and as vectors they lie within 0.35 Å of the crystal's on average. A bond that moves by over 1.2 Å counts as broken.", "known_errors": ["We have no measured energy for this sort of ending.", "The crystals' ionisation energies in HSE06, one-shot or self-consistent, against 9 from photoemission on oxides and GaN: 7% off on average (our mark is 10%), and 3 are too large in size; the changes between them are 71% off (mark 50%), and 24 of 27 go the right way. This missed our marks.", "A search with twice the effort, from another seed, found a lower form, by over 0.02 J/m², in 3 of 34 films with an ending or moved ions that keep their phase. The largest gain was 0.09 J/m², or 8% of their mean surface energy.", "The records give the forms so found, but a film with no such start may have missed as much.", "With hydrogen on the faces, the levels depend on which of several nearly tied arrangements is lowest. In 33 of our first 94 watered films with several forms, those within 0.1 eV of each other differed by over 0.5 eV in the vacuum's step, and by up to 1.9 eV, or 30% of an ionisation energy.", "In PBEsol, Quantum ESPRESSO's energies for each area differ from VASP's by 1.1% on average, in 82 of our bare films.", "On average over the 319 of our bare ZrO2 films that had both, one-shot HSE06 differs from self-consistent HSE06 by 0.2% in the energy for each area, +0.05 eV (+0.6%) in the ionisation energy and +0.12 eV (+2.4%) in the gap."], "doubts": ["Some of these results are doubtful; see the notes after them."], "thickness_at_the_crystal's_density_nm": 1.58, "r²SCAN+rVV10_phase": "Of the 42 bonds that its middle has as cut, it has broken 0, and it has made 0 new. As vectors they lie 0.15 Å from the crystal's. The coordination there is 6.4. So it keeps its phase.", "energies": {"about": "The film's energy over that of its crystal and the gases, for the area of its two faces, so it's their mean. The cell takes up 2 NH3 and gives off 2 H2O, as free molecules at 0 K.", "surface_energy_J_per_m2": {"r²SCAN+rVV10": 2.446, "r²SCAN": 2.21, "PBEsol": 2.109, "LDA": 2.367, "one-shot HSE06": 2.035, "HSE06": 2.039, "spread_as_percent_of_the_main_value": 17}, "the_compound's_usual_phase": "monoclinic (P2₁/c)", "the_film's_energy_over_that_phase's_crystal_and_the_gases_meV_per_cation": {"r²SCAN+rVV10": 689.8, "r²SCAN": 641.8, "PBEsol": 617.0, "LDA": 673.8, "one-shot HSE06": 607.3, "HSE06": 608.5}, "its_own_crystal's_part_of_that_meV_per_cation": {"r²SCAN+rVV10": 34.8, "r²SCAN": 50.0, "PBEsol": 52.3, "LDA": 40.1, "one-shot HSE06": 62.4, "HSE06": 62.7}, "coverage": "3.89 × (O replaced by NH) per nm²", "energy_of_the_change_from_the_bare_film_eV": {"for": "each (O replaced by NH)", "r²SCAN+rVV10": 1.093, "r²SCAN": 1.133, "PBEsol": 1.048, "LDA": 1.012, "one-shot HSE06": 1.065, "HSE06": 1.069, "methods_agree_on_the_sign": "yes"}}, "r²SCAN+rVV10_stress": {"about": "The film's stress beyond its crystal's, as the mean of its two faces. It's positive where a face would shrink, and x is along the cell's first axis.", "surface_stress_N_per_m": {"xx": -0.23, "yy": 0.08, "xy": -5.25}}, "r²SCAN+rVV10_polarisation": {"cations'_mean_shift_against_the_anions_along_x_y_and_the_normal_A": {"in_the_crystal": [0.0, -0.289, 0.0], "in_the_film's_middle": [0.007, -0.221, 0.0]}, "about_that_shift": "The film's is the crystal's, plus the mean change in each middle cation's offset from the centre of the 8 anions that are its nearest in the unstrained crystal.", "that_shift_in_the_middle_along_the_crystal's_as_percent_of_it": 76}, "levels_eV": {"the_top's_vacuum_over_the_bottom's": {"r²SCAN+rVV10": 0.0, "r²SCAN": 0.0, "PBEsol": 0.0, "LDA": 0.0, "HSE06": 0.0}, "about_the_edges": "Against the vacuum beside each face. The film's own edges are its last filled and first empty levels, wherever in the film they lie. The crystal's edges are those of the bulk, placed by the mean potential at the middle layers' cations, so they leave out surface states and confinement.", "the_film's_own_edges": {"r²SCAN+rVV10": {"top": {"ionisation_energy": 5.73, "electron_affinity": 2.64}, "bottom": {"ionisation_energy": 5.73, "electron_affinity": 2.64}, "gap": 3.09}, "one-shot HSE06": {"top": {"ionisation_energy": 6.29, "electron_affinity": 2.22}, "bottom": {"ionisation_energy": 6.29, "electron_affinity": 2.22}, "gap": 4.07}, "HSE06": {"top": {"ionisation_energy": 6.27, "electron_affinity": 2.28}, "bottom": {"ionisation_energy": 6.27, "electron_affinity": 2.28}, "gap": 3.99}}, "the_crystal's_edges": {"r²SCAN+rVV10": {"top": {"ionisation_energy": 6.76, "electron_affinity": 2.38}, "bottom": {"ionisation_energy": 6.77, "electron_affinity": 2.38}, "gap": 4.38}, "one-shot HSE06": {"top": {"ionisation_energy": 7.51, "electron_affinity": 1.9}, "bottom": {"ionisation_energy": 7.51, "electron_affinity": 1.91}, "gap": 5.61}, "HSE06": {"top": {"ionisation_energy": 7.52, "electron_affinity": 2.01}, "bottom": {"ionisation_energy": 7.52, "electron_affinity": 2.01}, "gap": 5.51}}, "change_in_the_crystal's_ionisation_energy_from_the_bare_film_as_the_faces'_mean": {"r²SCAN+rVV10": -1.02, "one-shot HSE06": -1.02, "HSE06": -1.02, "methods_agree_on_the_sign": "yes"}}, "r²SCAN+rVV10_structure": {"about": "Coordinations are Hoppe's effective ones, with their weighted bond lengths. An anion's charge is Bader's, with its hydrogens'. A face's anions are those down to 1.2 Å under its outer layer of cations.", "space_group_within_0.05_A": "Pc", "its_cut_leaves_two_like_faces": true, "the_crystal": {"coordination": 6.8, "bond_A": 2.148, "bader_charge_e": 2.68, "anions": ["4 O on 3 cations at 2.12 Å, -1.33 e", "4 O on 4 cations at 2.19 Å, -1.35 e"]}, "layers_of_cations_from_the_top": {"coordination": [4.7, 6.1, 6.4, 6.4, 6.2, 4.7], "bond_A": [2.073, 2.122, 2.133, 2.133, 2.122, 2.073], "bader_charge_e": [2.56, 2.67, 2.68, 2.68, 2.67, 2.56]}, "spacings_between_them_A": [2.636, 2.657, 2.655, 2.657, 2.636], "their_changes_from_the_crystal's_percent": [0.0, 0.8, 0.7, 0.8, 0.0], "each_face's_anions_and_any_foreign_ones_inside": {"top": ["1 NH on 2 cations at 2.12 Å, -1.17 e", "1 O on 2 cations at 2.01 Å, -1.28 e", "1 O on 3 cations at 2.09 Å, -1.32 e", "1 O on 4 cations at 2.22 Å, -1.36 e"], "bottom": ["1 NH on 2 cations at 2.12 Å, -1.17 e", "1 O on 2 cations at 2.01 Å, -1.28 e", "1 O on 3 cations at 2.09 Å, -1.32 e", "1 O on 4 cations at 2.22 Å, -1.36 e"]}, "cell_A": [[5.062, 0.0, 0.0], [0.0, 5.085, 0.0], [0.0, 0.0, 31.5]], "fractional_positions": {"H": "0.4804 0.0018 0.7782; 0.4801 0.5016 0.2218", "N": "0.4827 0.0116 0.7458; 0.4825 0.5115 0.2542", "O": "0.9923 0.5284 0.7394; 0.9671 0.0530 0.6837; 0.4894 0.5100 0.6776; 0.4847 0.0093 0.6609; 0.9779 0.5561 0.6533; 0.0553 0.0817 0.6008; 0.5324 0.5084 0.5911; 0.5332 0.0082 0.5779; 0.0564 0.5876 0.5673; 0.9499 0.0923 0.5172; 0.4754 0.5072 0.5059; 0.4754 0.0072 0.4941; 0.9499 0.5923 0.4827; 0.0563 0.0875 0.4327; 0.5331 0.5081 0.4221; 0.5324 0.0084 0.4089; 0.0551 0.5816 0.3992; 0.9779 0.0559 0.3467; 0.4846 0.5093 0.3391; 0.4893 0.0099 0.3224; 0.9671 0.5528 0.3163; 0.9921 0.0281 0.2606", "Zr": "0.2415 0.2727 0.7114; 0.7401 0.7679 0.7089; 0.7438 0.2534 0.6301; 0.2657 0.7571 0.6228; 0.2675 0.2541 0.5465; 0.7422 0.7552 0.5377; 0.7421 0.2552 0.4622; 0.2674 0.7541 0.4535; 0.2656 0.2571 0.3772; 0.7438 0.7533 0.3698; 0.7399 0.2678 0.2911; 0.2414 0.7726 0.2886"}}, "notes_on_the_results": {"doubts": ["The bare film that its change counts from is only metastable, 0.03 J/m² over one that has left the phase, in r²SCAN+rVV10."]}, "run_times": ["a crystal's r²SCAN+rVV10 relaxation in VASP, with steps from PET-MAD, 10 runs (12 to 24 atoms): 274 to 1,537 s each on 16 vCPUs (AMD EPYC, Intel Xeon).", "a search of the faces with the learned potential PET-MAD, 5 runs (36 to 38 atoms): 109 to 219 s each on 16 vCPUs (AMD EPYC, Intel Xeon).", "a film's r²SCAN+rVV10 relaxation in VASP, with steps from PET-MAD, 4 runs (36 to 38 atoms): 469 to 1,897 s each on 16 vCPUs (AMD EPYC).", "relaxations with the learned potential PET-MAD, 3 runs (36 to 38 atoms): 32 to 49 s each on 8 vCPUs (AMD EPYC, Intel Xeon).", "a film's single points in VASP, in r²SCAN+rVV10, r²SCAN, PBEsol and the LDA, with Bader's charges by critic2, 2 runs (36 to 38 atoms): 513 to 655 s each on 16 vCPUs (AMD EPYC, Intel Xeon).", "a film's one-shot HSE06 single point in VASP, after one in r²SCAN+rVV10, 2 runs (36 to 38 atoms): 277 to 331 s each on 16 vCPUs (AMD EPYC, Intel Xeon).", "a film's HSE06 single point in VASP, after one in r²SCAN+rVV10, 2 runs (36 to 38 atoms): 1,903 to 2,186 s each on 32 vCPUs (Intel Xeon).", "a crystal's single points in VASP, in r²SCAN+rVV10, r²SCAN, PBEsol and the LDA, with Bader's charges by critic2 (12 atoms): 202 s on 8 vCPUs (AMD EPYC).", "a crystal's one-shot HSE06 single point in VASP, after one in r²SCAN+rVV10, 3 runs (12 atoms): 118 to 197 s each on 8 vCPUs (AMD EPYC).", "a crystal's HSE06 single point in VASP, after one in r²SCAN+rVV10 (12 atoms): 620 s on 16 vCPUs (AMD EPYC).", "a crystal's single points in VASP, in r²SCAN+rVV10, r²SCAN, PBEsol and the LDA, with Bader's charges by critic2, 2 runs (12 atoms): 179 to 240 s each on 16 vCPUs (AMD EPYC).", "a crystal's HSE06 single point in VASP, after one in r²SCAN+rVV10, 2 runs (12 atoms): 1,148 to 1,197 s each on 32 vCPUs (AMD EPYC).", "a crystal's r²SCAN+rVV10 relaxation in VASP, with steps from PET-MAD, 2 runs (12 atoms): 330 to 446 s each on 8 vCPUs (Intel Xeon).", "a molecule's r²SCAN+rVV10 relaxation in VASP, and its single points in the other functionals, 2 runs (3 to 4 atoms): 344 to 457 s each on 16 vCPUs (AMD EPYC, Intel Xeon)."]}